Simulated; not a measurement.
{"formula": "Ta4Rh5As5", "space_group": "I-4", "property": "Bader charges", "method": {"name": "r²SCAN, with Bader's analysis of the density", "program": "our DFT code", "known_error": "In our tests on over 100 crystals, our DFT code's and VASP's mean charges of an element differed by 0.01 e in the median, and by about 0.3 e at most, in perchlorates, where our DFT code's match a calculation with all the electrons."}, "notes": ["Sites are numbered by element in the order of the structure's list, and are given only where an element's atoms differ by 0.05 e or more.", "A Bader charge is not an oxidation state: in a salt it's usually smaller, and in an alloy it also counts how the atoms share the space.", "Our own script averages the atoms' charges, and gives any maximum of the density on a bond between two like atoms of a non-metal or metalloid to those atoms.", "The values leave out spin–orbit coupling.", "The remaining notes are on the crystal's structure and ground state.", "The gap in r²SCAN is typically 20 to 30% too narrow, by our tests."], "structure": {"cell": {"a": 9.305, "c": 5.973}, "sites": [["Ta", "8g", 0.0989, 0.2005, 0.2516], ["Rh", "2a", 0, 0, 0], ["Rh", "8g", 0.1066, 0.7114, 0.4859], ["As", "2c", 0, 0.5, 0.25], ["As", "8g", 0.0935, 0.2103, 0.7533]], "relaxed_in": "r²SCAN", "starting_structure": "a calculated one from the Open Quantum Materials Database"}, "values": {"mean_charges_e": {"Ta": 1.57, "Rh": -0.82, "As": -0.44}, "charges_of_unlike_sites_e": {"Rh1": -1.01, "Rh2": -0.77, "As1": -0.54, "As2": -0.41}, "mean_basin_volumes_Å3": {"Ta": 14.4, "Rh": 19.1, "As": 21.1}}, "ground_state": {"method": "r²SCAN", "program": "our DFT code", "energy_above_hull_meV_per_atom": 38, "magnetic_order": "none"}, "run_times": {"this_property": ["Our DFT code, r²SCAN single point with Bader charges (14 atoms, 160 k-points): 1.8 min on 4 vCPUs (Intel Xeon)."]}}